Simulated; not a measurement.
{"material": "amorphous SiO₂/largely crystalline HfO₂ with an oxide layer of 50% Be and 50% Ho, at 10.9×10¹⁴ cations/cm²", "family": "thinner and thicker dipole layers between amorphous silica and largely crystalline hafnia", "design": {"dopant": "Ho", "codopant": "Be", "share": 50, "cations": 12}, "added_cations_1e14_per_cm2": {"Be": 5.44, "Ho": 5.44}, "method": "Learned potentials made this structure. NEP89 quenched the two films, and PET-MAD relaxed them, and then, with every mass set to 25 u, melted the middle of the stack at 5000 K, held it at 3200 K for 4.5 ps, cooled it to 1400 K in 9 ps and then to 100 K, and relaxed it. r²SCAN in our DFT code at 500 eV (PAW, Γ point, dipole correction) then relaxed it for up to 12 steps, towards 0.12 eV/Å. Atoms tagged 0 stayed where the potentials put them, and those tagged 2 moved as one body. The undoped stacks' and crystalline oxides' values were calculated beforehand in our DFT code, with the same PAW files. A threshold shift is the vacuum step of a blank, which is the same stack with a layer of HfO₂, less this stack's. The learned potential is poor for open 4f shells, so it melted Y in place of Ho, and only the DFT relaxation tells the two apart. There Ho is trivalent, with its 4f electrons held in the core, so their levels are left out of the gap. The blank's layer has as many cations as this one. What HSE06 adds to the blank is taken from a blank with eight. No cell was tested for whether bonds still join the silica to the hafnia.", "check_against_measurements": "At this dose the method failed its check. With La, Al and Y, mean shifts from the blank were 0.37 V off, where predicting no shift gives 0.29, though the three came out in the measured order. From the stack with no layer, which wasn't the check's zero, they were 0.20 V off. The measured values were interpolated or scaled from other doses, and the other elements and quantities are unchecked at this one. No measured shift was compared for Be. No measured shift was compared for Ho.", "limits": "There is no silicon channel, gate metal or fixed charge, and the layer was put at the interface by hand. The potentials have no explicit long-range electrostatics. PET-MAD's energies favour large dipoles more than r²SCAN's do, so it probably exaggerates differences between layers. The slab's free faces can set its gap. The melt's height is fixed by an assumed volume for each oxide, which the added thickness mostly repeats.", "note": "This is one small glass. Its step scatters from glass to glass by 0.6 to 1.2 V, depending on the layer, so only the mean of many is a prediction. A state's shares are as our DFT code divides it among the atoms, and another division would give other shares.", "caution": "Some of these results are doubtful; see the notes after them.", "zero_of_the_shifts": "The blank only adds HfO₂ to HfO₂, which should shift nothing, yet its vacuum step lies 0.41 ± 0.05 V from that of the stack with no layer, for an unknown cause. So the zero of these shifts is unsure by about that much, and those from the blank were mostly more negative than the measured ones. This layer's mean shift is negative from the blank and positive from the stack with no layer, so the calculation doesn't show which way it moves a threshold.", "threshold_shift_of_all_cells_V": {"mean": -0.375, "standard_error": 0.075, "cells": 128, "mean_from_the_stack_with_no_layer": 0.035}, "r2SCAN": {"vacuum_step_hafnia_less_silica_eV": -0.585, "slab_gap_eV": 4.23, "highest_filled_state_shares": {"O": 0.94, "Si": 0.0, "Hf": 0.03, "Ho": 0.01, "Be": 0.02}, "lowest_empty_state_shares": {"O": 0.41, "Si": 0.0, "Hf": 0.58, "Ho": 0.01, "Be": 0.0}, "threshold_shift_V": -0.979, "largest_force_left_eV_per_angstrom": 0.109, "dopants": {"Be": {"effective_coordination_number": 3.64, "oxygen_bond_angstrom": 1.61, "share_of_its_oxygens_on_Si": 0.33, "share_of_its_oxygens_on_Hf": 0.47}, "Ho": {"effective_coordination_number": 4.44, "oxygen_bond_angstrom": 2.21, "share_of_its_oxygens_on_Si": 0.48, "share_of_its_oxygens_on_Hf": 0.43}}, "Si_O_Si_bridges": 41, "oxygens_on_one_Si": 14, "O_O_bonds": 0}, "structure_from_the_learned_potentials": {"cell_angstrom": [10.5, 10.5, 30.0], "elements": "O O O O O O Si O O O O O Si Si O O Si O O Si O O Si Si O O O Si O Si Si O O O O O Si O O O Si O O Si Si Si O Si Si Si Si Si O O Si Si O O O O O Si O O Si O O O O O O O Hf O Hf Hf O Hf Hf Hf O Hf O O O O O O O Hf Hf O Hf Hf O O O O Hf O O O Hf O O O O Hf O O O O O Hf O O O Hf Hf Hf O Hf O O O Hf Hf O O O O O O O O O O Hf Hf O O O Hf O Ho Ho Ho Be O Be O O O O O Be O Be O Ho O O O O Be Ho Be Ho O O O", "tags": "110111010000111101000011111101010110011010100010111110011111100110000001211121212222122121212111212211212112111221112111122221221122122221211122111111111111111111111111111", "positions_angstrom": [[6.784, 5.983, 11.822], [4.472, 3.005, 12.843], [5.738, 10.232, 6.61], [4.883, 7.778, 11.884], [8.257, 8.138, 15.433], [4.644, 1.323, 10.809], [6.43, 6.566, 7.839], [9.08, 5.658, 16.99], [1.25, 0.537, 7.724], [0.655, 1.933, 5.603], [3.642, 8.702, 7.049], [6.142, 5.999, 9.36], [5.903, 5.198, 10.712], [3.827, 6.985, 10.934], [10.083, 1.282, 9.356], [6.867, 9.782, 18.581], [0.728, 7.141, 8.24], [2.273, 1.93, 9.734], [9.621, 7.134, 5.693], [8.644, 1.46, 8.578], [10.139, 5.967, 7.997], [3.02, 0.403, 5.931], [6.188, 7.22, 12.74], [9.885, 0.788, 13.179], [6.974, 10.285, 14.891], [6.85, 1.94, 12.207], [9.386, 9.844, 13.832], [9.992, 4.596, 12.386], [0.461, 9.756, 5.498], [2.974, 9.515, 14.948], [0.999, 1.764, 8.76], [2.377, 6.734, 11.675], [2.16, 6.698, 7.587], [0.819, 7.339, 9.807], [5.921, 3.619, 10.642], [4.944, 6.432, 7.124], [1.363, 0.512, 6.107], [7.868, 2.29, 9.726], [2.702, 4.119, 18.699], [7.773, 0.113, 8.352], [3.42, 0.77, 9.94], [8.379, 9.39, 6.181], [4.297, 5.418, 11.08], [7.14, 9.61, 7.238], [4.124, 10.233, 6.988], [3.674, 7.267, 7.759], [9.178, 1.165, 11.789], [10.28, 2.947, 6.588], [0.814, 7.22, 11.395], [10.294, 4.579, 17.1], [1.83, 9.868, 12.23], [8.176, 2.349, 11.33], [8.717, 3.851, 11.672], [0.056, 8.493, 7.644], [9.87, 8.713, 6.191], [5.402, 2.446, 11.691], [0.968, 0.613, 12.828], [10.198, 6.212, 11.991], [7.281, 8.421, 12.911], [9.694, 4.57, 14.012], [9.452, 1.842, 14.312], [9.252, 5.818, 6.641], [8.962, 2.128, 7.126], [0.712, 8.701, 11.99], [7.931, 9.191, 14.2], [9.746, 4.379, 5.997], [3.961, 7.389, 9.354], [6.796, 8.162, 7.902], [7.65, 5.815, 7.046], [4.055, 0.388, 8.481], [0.745, 3.134, 7.903], [2.627, 10.12, 10.804], [5.194, 6.734, 22.972], [7.109, 4.632, 18.875], [5.195, 0.599, 19.027], [8.693, 5.829, 19.23], [5.194, 2.85, 24.445], [6.909, 8.445, 20.374], [3.444, 4.146, 24.075], [1.753, 0.503, 18.987], [1.694, 2.851, 24.448], [6.945, 9.397, 24.073], [10.444, 0.367, 22.687], [6.944, 2.896, 22.491], [4.274, 8.788, 15.5], [5.196, 8.102, 24.443], [5.194, 0.042, 24.497], [9.802, 3.169, 16.452], [3.442, 2.895, 22.49], [1.693, 5.755, 19.247], [3.444, 9.396, 24.073], [10.479, 9.735, 18.62], [6.942, 4.146, 24.075], [10.409, 3.143, 20.444], [5.198, 9.596, 20.501], [1.574, 4.382, 20.801], [3.444, 0.368, 22.683], [3.506, 1.855, 18.784], [8.692, 6.732, 22.973], [10.448, 8.147, 22.487], [3.464, 9.823, 18.683], [8.698, 1.757, 20.837], [10.444, 9.394, 24.074], [1.681, 1.741, 20.722], [3.445, 5.619, 22.686], [0.014, 7.009, 18.915], [6.983, 1.845, 18.883], [1.694, 6.732, 22.971], [10.327, 1.831, 18.863], [4.865, 4.256, 17.604], [8.91, 0.755, 17.019], [8.694, 8.101, 24.444], [8.694, 0.043, 24.502], [6.878, 3.244, 20.366], [8.743, 4.315, 20.677], [1.72, 7.064, 20.852], [10.445, 2.894, 22.493], [8.609, 0.54, 19.12], [10.485, 8.431, 20.352], [3.364, 3.177, 20.406], [1.084, 1.033, 16.857], [5.195, 1.483, 22.972], [3.445, 8.146, 22.488], [1.694, 5.292, 24.498], [5.194, 5.292, 24.5], [5.394, 5.814, 18.778], [1.694, 1.482, 22.975], [8.695, 2.852, 24.448], [1.243, 5.034, 16.626], [5.178, 1.788, 20.785], [8.69, 5.292, 24.501], [6.943, 5.618, 22.685], [1.716, 9.553, 20.469], [6.948, 8.147, 22.487], [1.694, 8.101, 24.442], [6.946, 0.37, 22.685], [1.695, 0.042, 24.5], [3.497, 8.377, 20.295], [10.443, 4.146, 24.077], [3.426, 6.83, 18.912], [5.259, 7.062, 20.744], [8.733, 7.044, 20.868], [8.696, 1.484, 22.976], [10.442, 5.619, 22.687], [10.3, 9.527, 16.392], [2.758, 4.265, 12.695], [4.919, 5.011, 15.589], [2.023, 1.823, 15.71], [2.982, 5.07, 14.604], [10.267, 3.11, 14.778], [7.134, 7.156, 18.863], [8.696, 9.544, 20.49], [6.042, 6.531, 14.183], [10.395, 4.476, 18.751], [5.638, 6.629, 16.894], [10.218, 1.775, 17.224], [3.308, 2.769, 16.29], [2.029, 4.224, 15.498], [1.567, 8.97, 15.526], [7.313, 1.819, 15.876], [1.33, 2.986, 14.796], [5.059, 4.312, 20.368], [6.871, 3.916, 15.348], [3.091, 0.633, 15.258], [4.097, 1.394, 16.14], [6.062, 8.766, 16.543], [3.619, 3.331, 17.707], [8.04, 5.696, 15.069], [5.379, 0.924, 16.854], [2.922, 9.408, 13.301], [0.828, 3.866, 11.954]]}, "structure_after_r2SCAN": {"cell_angstrom": [10.5, 10.5, 30.0], "elements": "O O O O O O Si O O O O O Si Si O O Si O O Si O O Si Si O O O Si O Si Si O O O O O Si O O O Si O O Si Si Si O Si Si Si Si Si O O Si Si O O O O O Si O O Si O O O O O O O Hf O Hf Hf O Hf Hf Hf O Hf O O O O O O O Hf Hf O Hf Hf O O O O Hf O O O Hf O O O O Hf O O O O O Hf O O O Hf Hf Hf O Hf O O O Hf Hf O O O O O O O O O O Hf Hf O O O Hf O Ho Ho Ho Be O Be O O O O O Be O Be O Ho O O O O Be Ho Be Ho O O O", "tags": "110111010000111101000011111101010110011010100010111110011111100110000001211121212222122121212111212211212112111221112111122221221122122221211122111111111111111111111111111", "positions_angstrom": [[6.932, 6.268, 11.761], [4.5, 3.065, 12.844], [5.738, 10.232, 6.61], [4.957, 7.991, 11.793], [8.309, 8.425, 15.307], [4.72, 1.506, 10.718], [6.43, 6.566, 7.839], [9.196, 6.122, 16.776], [1.25, 0.537, 7.724], [0.655, 1.933, 5.603], [3.642, 8.702, 7.049], [6.142, 5.999, 9.36], [6.003, 5.35, 10.796], [3.887, 7.09, 10.957], [10.083, 1.261, 9.337], [7.004, 10.356, 18.403], [0.728, 7.141, 8.24], [2.283, 1.95, 9.712], [9.621, 7.134, 5.693], [8.644, 1.46, 8.578], [10.139, 5.967, 7.997], [3.02, 0.403, 5.931], [6.297, 7.529, 12.639], [10.042, 1.046, 13.106], [7.148, 10.638, 14.824], [6.926, 2.026, 12.2], [9.53, 10.117, 13.777], [10.033, 4.802, 12.237], [0.461, 9.756, 5.498], [3.175, 9.948, 14.982], [0.999, 1.764, 8.76], [2.432, 6.87, 11.664], [2.16, 6.698, 7.587], [0.872, 7.455, 9.782], [6.055, 3.773, 10.758], [4.944, 6.432, 7.124], [1.363, 0.512, 6.107], [7.883, 2.352, 9.687], [2.787, 4.687, 18.519], [7.773, 0.113, 8.352], [3.486, 0.854, 9.931], [8.379, 9.39, 6.181], [4.415, 5.558, 11.226], [7.14, 9.61, 7.238], [4.124, 10.233, 6.988], [3.674, 7.267, 7.759], [9.29, 1.399, 11.742], [10.28, 2.947, 6.588], [0.891, 7.386, 11.372], [10.443, 5.085, 16.902], [1.969, 10.022, 12.252], [8.209, 2.509, 11.283], [8.746, 4.029, 11.557], [0.056, 8.493, 7.644], [9.87, 8.713, 6.191], [5.468, 2.554, 11.706], [1.116, 0.823, 12.743], [10.203, 6.428, 11.9], [7.356, 8.77, 12.797], [9.751, 4.815, 13.861], [9.676, 2.126, 14.234], [9.252, 5.818, 6.641], [8.962, 2.128, 7.126], [0.846, 8.857, 12.01], [8.037, 9.508, 14.103], [9.746, 4.379, 5.997], [3.961, 7.389, 9.354], [6.796, 8.162, 7.902], [7.65, 5.815, 7.046], [4.055, 0.388, 8.481], [0.745, 3.134, 7.903], [2.774, 10.193, 10.827], [5.319, 7.361, 22.782], [7.22, 5.214, 18.709], [5.326, 1.184, 18.845], [8.809, 6.408, 19.007], [5.318, 3.477, 24.256], [7.032, 9.019, 20.175], [3.568, 4.773, 23.886], [1.874, 1.073, 18.852], [1.819, 3.477, 24.258], [7.07, 10.024, 23.883], [10.569, 0.994, 22.497], [7.068, 3.523, 22.301], [4.511, 9.33, 15.565], [5.321, 8.729, 24.253], [5.318, 0.669, 24.308], [9.98, 3.65, 16.282], [3.567, 3.522, 22.301], [1.818, 6.35, 19.065], [3.569, 10.023, 23.883], [10.6, 10.301, 18.474], [7.066, 4.773, 23.886], [10.548, 3.745, 20.253], [5.335, 10.182, 20.316], [1.699, 4.998, 20.636], [3.569, 0.995, 22.494], [3.621, 2.434, 18.601], [8.817, 7.359, 22.784], [10.572, 8.774, 22.297], [3.582, 10.411, 18.541], [8.831, 2.373, 20.651], [10.569, 10.021, 23.884], [1.815, 2.345, 20.547], [3.57, 6.246, 22.496], [0.132, 7.585, 18.71], [7.125, 2.422, 18.708], [1.818, 7.359, 22.781], [10.48, 2.396, 18.688], [4.97, 4.718, 17.486], [9.05, 1.28, 16.884], [8.819, 8.728, 24.254], [8.818, 0.67, 24.312], [7.014, 3.828, 20.183], [8.889, 4.923, 20.466], [1.836, 7.671, 20.656], [10.57, 3.521, 22.304], [8.74, 1.123, 18.971], [10.599, 9.006, 20.168], [3.488, 3.778, 20.228], [1.195, 1.523, 16.676], [5.32, 2.11, 22.783], [3.57, 8.772, 22.299], [1.818, 5.919, 24.309], [5.318, 5.919, 24.31], [5.482, 6.337, 18.591], [1.819, 2.109, 22.785], [8.82, 3.478, 24.258], [1.371, 5.521, 16.372], [5.305, 2.382, 20.592], [8.815, 5.919, 24.312], [7.067, 6.245, 22.496], [1.827, 10.15, 20.316], [7.072, 8.774, 22.298], [1.818, 8.727, 24.252], [7.071, 0.997, 22.495], [1.82, 0.668, 24.311], [3.624, 8.97, 20.115], [10.568, 4.773, 23.887], [3.552, 7.408, 18.734], [5.396, 7.653, 20.549], [8.831, 7.638, 20.647], [8.821, 2.11, 22.786], [10.566, 6.245, 22.498], [10.465, 10.064, 16.279], [2.767, 4.308, 12.727], [5.072, 5.366, 15.448], [2.144, 2.256, 15.552], [3.174, 5.416, 14.426], [10.402, 3.476, 14.638], [7.237, 7.767, 18.594], [8.813, 10.137, 20.333], [6.167, 6.851, 14.081], [10.542, 5.046, 18.55], [5.752, 7.013, 16.699], [10.347, 2.288, 17.065], [3.371, 3.299, 16.129], [2.228, 4.619, 15.374], [1.779, 9.434, 15.613], [7.401, 2.186, 15.737], [1.493, 3.403, 14.567], [5.18, 4.899, 20.21], [6.989, 4.271, 15.184], [3.239, 1.104, 15.128], [4.227, 1.945, 15.964], [6.346, 9.077, 16.511], [3.704, 3.826, 17.574], [8.156, 6.024, 14.877], [5.506, 1.563, 16.694], [3.064, 9.661, 13.355], [0.874, 4.096, 11.788]]}, "notes_on_the_results": {"known_limit": "Where our DFT code holds a lanthanide's 4f shell in the core, it uses pslibrary's PAW files with an added f projector. That projector was set by agreement with VASP, so a repeat in VASP isn't wholly independent. "}, "run_times": ["melt and quench of 2 cells with the learned potential PET-MAD, 64 runs (171 atoms): 2,297 to 5,352 s each on 4 vCPUs (AMD EPYC, Intel Xeon).", "r²SCAN relaxation in our DFT code, 128 runs (171 atoms): 134 to 730 s each on 16 vCPUs (AMD EPYC, Intel Xeon).", "HSE06 single point in our DFT code, 4 runs (171 atoms): 404 to 484 s each on 16 vCPUs (AMD EPYC)."]}